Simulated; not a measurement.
{"formula": "Li2Mo2O5(SeO3)2", "space_group": "Pmn2_1", "property": "relaxed structure and ground state", "method": {"name": "revPBE", "program": "dft", "in_general": "The crystal is relaxed with density functional theory in a plane-wave PAW code, using revPBE, a GGA functional, with spin. DFT starts from a learned potential's guess (PET-MAD or PET-OMat) where that lies near the starting structure, and from the starting structure too where the guess goes far. A few collinear magnetic orders are tried wherever a moment survives, and the relaxation keeps the starting symmetry unless such an order lowers it. All this is at 0 K, for perfectly ordered crystals, without zero-point energy, spin–orbit coupling, a Hubbard U or long-range dispersion forces."}, "structure": {"cell": {"a": 8.539, "b": 17.387, "c": 20.113}, "sites": [["Li", "2a", 0, 0.0081, 0], ["Li", "2a", 0, 0.0156, 0.4833], ["Li", "2a", 0, 0.492, 0.26], ["Li", "2a", 0, 0.4975, 0.7285], ["Li", "4b", 0.2354, 0.3355, 0.4906], ["Li", "4b", 0.2366, 0.1608, 0.2392], ["Li", "4b", 0.2346, 0.6717, 0.4912], ["Li", "4b", 0.2329, 0.8322, 0.2427], ["Mo", "4b", 0.1997, 0.8614, 0.5729], ["Mo", "4b", 0.2005, 0.8419, 0.0602], ["Mo", "4b", 0.202, 0.0037, 0.8424], ["Mo", "4b", 0.2023, 0.6501, 0.816], ["Mo", "4b", 0.2048, 0.4915, 0.0933], ["Mo", "4b", 0.2048, 0.3503, 0.8157], ["Se", "2a", 0, 0.0083, 0.2255], ["Se", "2a", 0, 0.1691, 0.8735], ["Se", "2a", 0, 0.2414, 0.3869], ["Se", "2a", 0, 0.2626, 0.6282], ["Se", "2a", 0, 0.2585, 0.1184], ["Se", "2a", 0, 0.4578, 0.9275], ["Se", "2a", 0, 0.5213, 0.4736], ["Se", "2a", 0, 0.6557, 0.1163], ["Se", "2a", 0, 0.7101, 0.6809], ["Se", "2a", 0, 0.7764, 0.3648], ["Se", "2a", 0, 0.7995, 0.9197], ["Se", "2a", 0, 0.982, 0.6767], ["O", "2a", 0, 0.0047, 0.7602], ["O", "2a", 0, 0.0088, 0.8902], ["O", "2a", 0, 0.0987, 0.2513], ["O", "2a", 0, 0.1872, 0.677], ["O", "2a", 0, 0.2638, 0.848], ["O", "2a", 0, 0.2707, 0.0377], ["O", "2a", 0, 0.314, 0.4405], ["O", "2a", 0, 0.3986, 0.7958], ["O", "2a", 0, 0.4776, 0.0112], ["O", "2a", 0, 0.4957, 0.1376], ["O", "2a", 0, 0.6056, 0.7869], ["O", "2a", 0, 0.6132, 0.4955], ["O", "2a", 0, 0.7285, 0.8604], ["O", "2a", 0, 0.7486, 0.0876], ["O", "2a", 0, 0.7885, 0.6286], ["O", "2a", 0, 0.7977, 0.2846], ["O", "2a", 0, 0.8888, 0.0336], ["O", "2a", 0, 0.9111, 0.5518], ["O", "4b", 0.1556, 0.1903, 0.1356], ["O", "4b", 0.1556, 0.2469, 0.5686], ["O", "4b", 0.1557, 0.2601, 0.3295], ["O", "4b", 0.1565, 0.7313, 0.7334], ["O", "4b", 0.1564, 0.4764, 0.5185], ["O", "4b", 0.1554, 0.6142, 0.0726], ["O", "4b", 0.1577, 0.9619, 0.2691], ["O", "4b", 0.1576, 0.3942, 0.9192], ["O", "4b", 0.1589, 0.7101, 0.3769], ["O", "4b", 0.1588, 0.1306, 0.8299], ["O", "4b", 0.1615, 0.9201, 0.6704], ["O", "4b", 0.1616, 0.7736, 0.9686], ["O", "4b", 0.1753, 0.9865, 0.4097], ["O", "4b", 0.1751, 0.0911, 0.526], ["O", "4b", 0.1755, 0.4098, 0.2718], ["O", "4b", 0.1754, 0.0709, 0.0395], ["O", "4b", 0.1757, 0.5735, 0.2961], ["O", "4b", 0.1772, 0.4903, 0.6612], ["O", "4b", 0.1976, 0.8639, 0.1441], ["O", "4b", 0.1979, 0.788, 0.5151], ["O", "4b", 0.2133, 0.9068, 0.8243], ["O", "4b", 0.2164, 0.6158, 0.8963], ["O", "4b", 0.2302, 0.2897, 0.7485], ["O", "4b", 0.2317, 0.394, 0.0804]], "relaxed_in": "revPBE", "starting_structure": "a measured one from the Crystallography Open Database", "before_relaxation": {"space_group": "Pmn2_1", "cell": {"a": 8.269, "b": 16.655, "c": 19.232}, "sites": [["Li", "2a", 0, 0.0016, 0], ["Li", "2a", 0, 0.0117, 0.4862], ["Li", "2a", 0, 0.4912, 0.2506], ["Li", "2a", 0, 0.4953, 0.7346], ["Li", "4b", 0.216, 0.3392, 0.4954], ["Li", "4b", 0.223, 0.1666, 0.2443], ["Li", "4b", 0.234, 0.6741, 0.4864], ["Li", "4b", 0.235, 0.838, 0.2448], ["Mo", "4b", 0.2011, 0.8625, 0.5733], ["Mo", "4b", 0.2022, 0.8428, 0.0637], ["Mo", "4b", 0.2037, 0.0024, 0.8477], ["Mo", "4b", 0.2042, 0.6478, 0.8172], ["Mo", "4b", 0.2061, 0.4896, 0.0961], ["Mo", "4b", 0.2066, 0.3508, 0.8149], ["Se", "2a", 0, 0.0107, 0.2245], ["Se", "2a", 0, 0.1726, 0.8814], ["Se", "2a", 0, 0.2366, 0.3904], ["Se", "2a", 0, 0.2642, 0.6385], ["Se", "2a", 0, 0.2661, 0.1167], ["Se", "2a", 0, 0.4655, 0.9284], ["Se", "2a", 0, 0.5183, 0.4701], ["Se", "2a", 0, 0.6584, 0.1257], ["Se", "2a", 0, 0.7058, 0.6767], ["Se", "2a", 0, 0.7807, 0.3693], ["Se", "2a", 0, 0.7983, 0.9206], ["Se", "2a", 0, 0.9834, 0.6806], ["O", "2a", 0, 0.0039, 0.7673], ["O", "2a", 0, 0.0078, 0.8986], ["O", "2a", 0, 0.1024, 0.2551], ["O", "2a", 0, 0.1826, 0.6853], ["O", "2a", 0, 0.2693, 0.8493], ["O", "2a", 0, 0.274, 0.0322], ["O", "2a", 0, 0.3126, 0.4442], ["O", "2a", 0, 0.4021, 0.7925], ["O", "2a", 0, 0.4801, 0.0161], ["O", "2a", 0, 0.4916, 0.1455], ["O", "2a", 0, 0.5989, 0.7867], ["O", "2a", 0, 0.613, 0.4939], ["O", "2a", 0, 0.7242, 0.8604], ["O", "2a", 0, 0.7544, 0.0942], ["O", "2a", 0, 0.7878, 0.6239], ["O", "2a", 0, 0.8003, 0.2857], ["O", "2a", 0, 0.8915, 0.0326], ["O", "2a", 0, 0.9177, 0.5523], ["O", "4b", 0.1546, 0.1971, 0.1355], ["O", "4b", 0.1548, 0.2505, 0.578], ["O", "4b", 0.1555, 0.2572, 0.3317], ["O", "4b", 0.1561, 0.7279, 0.7305], ["O", "4b", 0.1567, 0.4736, 0.5182], ["O", "4b", 0.1572, 0.616, 0.0809], ["O", "4b", 0.157, 0.9625, 0.2691], ["O", "4b", 0.159, 0.4019, 0.92], ["O", "4b", 0.1586, 0.7119, 0.3798], ["O", "4b", 0.1604, 0.1331, 0.8372], ["O", "4b", 0.1613, 0.92, 0.6756], ["O", "4b", 0.162, 0.7701, 0.9706], ["O", "4b", 0.1678, 0.9822, 0.4151], ["O", "4b", 0.1704, 0.0925, 0.5247], ["O", "4b", 0.1696, 0.4099, 0.2693], ["O", "4b", 0.1714, 0.065, 0.0435], ["O", "4b", 0.1712, 0.5716, 0.2944], ["O", "4b", 0.172, 0.4907, 0.6656], ["O", "4b", 0.1996, 0.873, 0.1486], ["O", "4b", 0.2009, 0.7931, 0.5076], ["O", "4b", 0.217, 0.902, 0.8334], ["O", "4b", 0.2223, 0.6094, 0.8992], ["O", "4b", 0.2358, 0.2891, 0.7452], ["O", "4b", 0.2369, 0.3889, 0.0828]]}}, "values": {"volume_Å3_per_atom": 14.64, "density_g_per_cm3": 3.6, "formation_energy_eV_per_atom": -1.494, "band_gap_eV": 2.3, "least_direct_gap_eV": 2.32, "magnetic_order": "none"}, "measured": ["The calculation began from the structure of COD 4330274 (Inorganic Chemistry, 2012, doi:10.1021/ic301334c)."], "notes_on_the_results": {"notes": ["Relaxed Li₂Mo₂O₅(SeO₃)₂: space group Pmn2_1, 204 atoms in the primitive cell, 14.64 Å³ per atom, 3.60 g/cm³", "Neighbours: Li1 and Li4 have 4 O at 2.02 to 2.22 Å [LiO₄ tetrahedron, angles 96 to 114°]. Li2 has 5 O (2 at 2.16, 2 at 2.17 and 1 at 2.28 Å) [LiO₅ square pyramid]. Li3 has 5 O (2 at 2.08, 2 at 2.19 and 1 at 2.46 Å) [LiO₅ square pyramid]. Li5 and Li6 have 6 O (5 at 2.09 to 2.30 and 1 at 2.60 Å). Li7 and Li8 have 6 O at 2.06 to 2.66 Å. Mo1, Mo3 and Mo6 have 6 O (2 at 1.72 to 1.73, 2 at 1.96 to 1.99 and 2 at 2.23 to 2.40 Å, the nearest two 102 to 104° apart) [MoO₆ octahedron, uneven bonds, angles 71 to 104°]. Mo2, Mo4 and Mo5 have 6 O (2 at 1.72 to 1.73 and 4 at 1.96 to 2.42 Å, the nearest two 103 to 104° apart) [MoO₆ octahedron, uneven bonds, angles 71 to 104°]. Se1, Se2, Se3, Se4, Se5, Se6, Se7, Se8, Se9, Se10, Se11 and Se12 have 3 O at 1.64 to 1.81 Å [SeO₃ trigonal pyramid]. O1, O5, O9, O13, O14 and O15 have 1 Se at 1.72 to 1.73 Å and 2 Mo at 2.37 to 2.42 Å. O2, O8, O11, O17 and O18 have 2 Mo at 1.96 to 1.98 Å (121 to 124° apart) and 1 Li at 2.18 to 2.28 Å. O3, O7, O12 and O16 have 1 Se at 1.66 Å and 2 Li at 2.24 to 2.30 Å. O4 and O6 have 1 Se at 1.64 Å and 2 Li at 2.65 to 2.66 Å. O10 has 2 Mo at 1.96 Å (126° apart) and 1 Li at 2.46 Å. O19, O20, O22, O24 and O30 have 1 Se at 1.74 to 1.81 Å, 1 Mo at 1.98 to 2.22 Å and 1 Li at 2.09 to 2.30 Å. O21, O23, O25 and O27 have 1 Se at 1.79 to 1.80 Å, 1 Mo at 1.99 to 2.00 Å (Se–O–Mo 133 to 135°) and 1 Li at 2.40 to 2.60 Å. O26, O28 and O29 have 1 Se at 1.75 Å, 1 Li at 2.06 to 2.16 Å and 1 Mo at 2.23 to 2.25 Å. O31, O32, O33, O34, O35, O36, O37, O38, O39, O40, O41 and O42 have 1 Mo at 1.72 to 1.73 Å and 1 Li at 2.02 to 2.19 Å. The shortest Li–Mo distance is 3.41 Å, Mo–Mo 3.41 Å and Li–Li 3.98 Å.", "Formation energy: −1.494 eV per atom, from bcc Li (space group Im-3m), bcc Mo (space group Im-3m), trigonal Se (space group P3_121) and O₂ molecules.", "Magnetism: no moments survive from a start with parallel spins.", "Band gap (revPBE): 2.30 eV, indirect, from Γ to the zone-boundary point k = (0.5, 0.5, 0). The least direct gap is 2.32 eV, at the zone-boundary point k = (0.5, 0.5, 0). Here k is in the reciprocal axes of the conventional cell."]}, "run_times": {"this_calculation": ["The learned potential PET-MAD, first guess at the structure, which DFT may not use (204 atoms): 54 s on 4 vCPUs (Intel Xeon).", "revPBE single point, 2 runs (204 atoms): 99 s (4 k-points, spin-polarised) and 4.0 min (16 k-points) on 16 vCPUs.", "revPBE relaxation (204 atoms, 4 k-points, 12 steps): 7.5 min on 16 vCPUs (Intel Xeon).", "revPBE single point with band energies, 2 runs (204 atoms, 4 k-points): 5.5 min (bands at 27 k-points) and 8.9 min (bands at 26 k-points) on 16 vCPUs.", "Together these used 7.4 vCPU-hours."]}}